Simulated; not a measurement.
{"film": "RuAl", "face": "RuAl(100)", "precursor": "Ru(chd)(CO)3", "co_reactants": ["Al(CH3CH(CH2)CH3)3"], "abbreviations": {"CH3CH(CH2)CH3": "isobutyl, C4H9", "chd": "1,3-cyclohexadiene, C6H8", "C6H6": "benzene, C6H6"}, "about": "A calculated cycle of thermal atomic layer deposition (ALD), in growth on one face of the film itself, so it says nothing of nucleation on another material. Its values are calculated, and use a measurement only where they say so. The precursor and the process may never have been tried, and volatility wasn't calculated. * marks an adsorbed species, (g) a gas and (s) a solid. Formulas show which atoms are joined, and no multiple bonds.", "caveat": "In rev-vdW-DF2's tests of this slab with Cl, CO and an adatom, a finer k-mesh than the energies' moved an energy of adsorption by up to 0.02 eV (0.9%), a wider cell (where the site was the same) by 0.02 eV (0.9%), and more held layers by 0.02 eV (1.2%), where the percentages are of those energies' mean size.", "series": ["Thermal ALD on RuAl(100) with Al(CH3CH(CH2)CH3)3, in which the metal's precursor changes", "Thermal ALD on RuAl(100) from Ru(chd)(CO)3, in which the co-reactant changes", "Thermal ALD from Ru(chd)(CO)3 and Al(CH3CH(CH2)CH3)3, in which the film or its face changes"], "conditions": "Ru(chd)(CO)3 at 10 Pa for 2 s, then Al(CH3CH(CH2)CH3)3 at 100 Pa for 10 s, each followed by 5 s in vacuum.", "method": {"slab": "The slab was cut from the crystal at rev-vdW-DF2's lattice (a = 2.993 Å), and is 8.8 Å thick, with its lowest 57% of atoms held and Al outermost. In rev-vdW-DF2 it had the lowest surface energy of 8 endings of 5 low-index faces that aren't polar, each in its smallest cell, at chemical potentials midway between those of the film's equilibria with its two neighbouring solids.", "dft": "Plane-wave PAW DFT in our DFT code. Each adsorbed fragment and each step was calculated alone on a slab about 11 to 14 Å wide. Learned potentials proposed poses and paths, and rev-vdW-DF2 gave the structures and the adsorbates' harmonic vibrations. r²SCAN+rVV10, optB88-vdW and RPBE are single points on those. optB88-vdW is close kin to rev-vdW-DF2, so their agreement shows little. RPBE has no dispersion, and can leave a molecule unbound on those structures, which acts as a false barrier to its landing, so its kinetics means little for bulky precursors.", "network": "The steps were listed by rule: the loss of each ligand, the scissions of small fragments, chosen transfers of H and of ligands, and the ways to volatile products. A step outside that list may be faster. A metal complex or silane that any of our cycles doses is taken only in the pose in which it lands, even where a step makes it on the face. Some have a form that is lower by 0.2 to about 2 eV, so such a step can be far too slow. A larger ligand breaks down only by the one or two routes that a rough search with the learned potential PET-MAD found easiest, and takes H in one order. That choice matters: for one Ru precursor, adding other cycles' carbon fragments cut the growth 7 to 600 times, and the precursor's own deposition thousands of times. The co-reactant by itself runs on all this cycle's steps, which depend on the precursor's ligands, so its own deposit, and whether growth counts as self-limited, can differ greatly between cycles on one face.", "rates": "Harmonic transition-state theory, on the adsorbates' own modes less a saddle's lowest, with those under 50 cm⁻¹ raised to that, and ideal gases with their full entropy. There's no tunnelling, and equivalent paths count once. Diffusion and a molecule's landing in its adsorbed state are assumed to have no barrier. An atom joins or leaves a solid, with no barrier, as a bare adatom. On a flat face a lone one usually lies well above the solid, so the last ligand may leave more easily at a real step or island. A metal atom can also do so with one of the face's O, as at a kink, and in a further run with one halogen. Either can give etching, which may or may not be real. Where DFT's layers of a compound film's own elements, or of Al or Zn, gather into islands, atoms also pass straight between those and the solids, which can speed etching as well as growth, though a step's values are a lone adatom's. Other atoms first have to leave theirs.", "simulation": "Our own mean-field rate equations, with 15 sites a nm² and nothing fitted to measurements, ran from the clean face for up to 100 cycles. Residues can go on building up for thousands, so even a growth that isn't marked as still changing may later fall, or stop. By-products never return, one with a metal, Si or B but no C or H leaves no faster than its vapour pressure in that functional allows (where it isn't also a reactant, and the calculated solids and 100 Pa of O2 can make it up; RPBE's is often many powers of ten above the others', and can give false etching), and the face keeps its structure. In a cycle, residues stay on top and block the face, and a solid that their chemical potentials favour is only noted. The precursor was also run by itself, on the steps that all its cycles on this face share, and once more with its metal's carbides, nitrides, oxides and phosphides free to grow and one atomic layer of the film within reach. Any carbon of its own can also become graphite, with no barrier, in a third such run, and in no other. In those three its own O, and its N except on a nitride, are crowded as its other fragments are. No other solid has a surface of its own, so the model can miss the growth of an oxide that ends a real window. The cycles ended sooner only where they repeated exactly, or were very slow to integrate. Any others are marked as still changing if their deposit varied by over 5% plus 0.005 atoms a nm² in the last 30, unless they swing. A swing's mean can depend on the time steps. The metal and each calculated compound of the film's two elements can grow, with no barrier to nucleation or to mixing, though a bare metal atom reaches a compound only through its pure solid, and one atomic layer of the earlier film can react in each cycle, or in the whole of a reactant's run by itself. Many windows rest on that depth. Bare foreign adatoms that are under 1e-20 a site name no solid, unless the face also holds islands of them, or bare carbon chains.", "crowding": "A fragment's binding weakens as in DFT's layers of it, or of one with the same two or more atoms other than H, and steeply beyond the densest, which a small cell can make too sharp for a large ligand. Any other, and NH3, is raised by the layer's spreading pressure times its van der Waals footprint, and if it's volatile by at most its binding. Any attraction in DFT's layers is left out, unless single atoms gather into islands. A gas with a calculated vapour pressure counts as volatile above 1e-4 Pa, a sharp switch that can itself start or stop the growth. Only this cycle's own layers lend their curves, so another cycle on this face may crowd the same fragment differently. A molecule that may lie on top of the layer takes almost no room, so one that evaporates slowly can pile up past a layer. A metal complex's saddle is raised as its reactants are, and any other by the mean of its two sides. There are no hydrogen bonds between unlike species, so NH3 and H2O are hindered too much. In 5678 of our rev-vdW-DF2 calculations of a fragment or a saddle in a layer of another, made after this rule was chosen, the mean rise was 0.52 eV, and 0.80 eV by this rule, whose mean error was 0.50 eV (77% of the rises' mean size). 40% of those layers were of O, CO, Cl or F, and 75% on pure metals. A full layer can jam, since a step's products need their whole size in it, which can give a false lack of growth. Growth can be very sensitive to those sizes: making one residue 7% smaller cut one cycle's a hundredfold, and giving fragments that differ only in H their own sizes, in place of one, moved some onsets by over 200 K, in several functionals alike. The model also assumes that H crowds only H, that bare metal atoms crowd only each other, that a co-reactant's own O, N, halogen, Si, B, Al or Zn species crowd only each other (but for O beside a halide or oxide precursor), and that all the rest crowd each other. In DFT's layers those groups do crowd each other. The assumption stands in for a real layer's defects and for reactions on top of it, so the groups' amounts can add up to more than a real face holds. One further run has a single group. Where a layer was calculated in two cells, and its lone fragment binds more strongly in the wider one than in the narrower, that gain is left out, as is any smaller repulsion."}, "checks_against_measurements": ["This model missed our pass mark against published processes (70% of each outcome right, and temperatures within 50 K, better than guessing their median and 75% in order). So did an earlier version, whose cases guided its changes. It ran at its own doses, on flat faces, and is fitted to no case, but wasn't built blind to any. Growth counted, self-limited or not, at any temperature that the paper tried, unless one foreign solid stayed favoured. The figures are rev-vdW-DF2's. Its new cases are too few for a pass. Of 6 processes that grew the metal, it grew it in 3, but all of those are just old cases with one more dose. In 6 that grew an oxide or a nitride, it grew no metal, but nothing else either. For 7 precursors, its temperatures of decomposition were a mean 219 K from the published ones (42% of the absolute temperature; +162 K with its sign), or 120 K (23%; +40 K) if their carbon can become graphite, against 85 K for guessing their median. Many of the published ones are only upper bounds, and one is disputed. On the old cases, which are no test of the changes, it grew the metal in 19 of the 24 that did (RPBE in 4, and rev-vdW-DF2 in 2 if every adsorbate crowds every other), and wrongly in 3 of the 11 that didn't. It was off by 78 K (16%; +58 K) in 18 lowest reported temperatures of growth, against 47 K for guessing, and by 267 K (50%; +255 K) in 8 of decomposition, or 126 K (24%; +37 K) with graphite, against 86 K. Temperatures outside 50 to 650 °C count as those ends, and without graphite 9 of the 15 precursors didn't decompose below 650 °C. Most of the processes that grew the metal burn the ligands of Ru, Rh or Ir, and none confirms the model's growth from a chloride, or of a silicide or an aluminide.", "Against the tabulated enthalpies of 26 whole reactions of 12 precursors (halides, carbonyls and RuO₄), for each molecule of precursor, the mean absolute error was 1.57 eV (47% of the mean size) in rev-vdW-DF2, 1.59 (47%) in r²SCAN+rVV10, 1.94 (57%) in optB88-vdW and 1.76 (52%) in RPBE. Every one was too far uphill in every method, so the methods' spread doesn't show this error. VASP repeated three of them in all but RPBE, and was a further 0.05 to 0.36 eV uphill (2% to 13% of the error). In rev-vdW-DF2, 93 differences between them of over 0.3 eV (5.1 on average) were 15% off, and 95% had the right sign. So rev-vdW-DF2 missed our pass mark (0.5 eV and 15%). For 3 that burn two precursors' ligands, the mean absolute error was 5.53 eV (8.9% of the mean size) in rev-vdW-DF2, 4.46 (7.1%) in r²SCAN+rVV10, 5.67 (9.1%) in optB88-vdW and 4.88 (7.8%) in RPBE. So rev-vdW-DF2 missed our pass mark (the same).", "Against 15 barriers of small molecules on Ru, Rh, Ir and NiAl, derived from measurements (three are those of functionals that match molecular beams, one of them RPBE), the mean absolute error was 0.41 eV (46% of the mean size) in rev-vdW-DF2, 0.50 (55%) in r²SCAN+rVV10, 0.35 (39%) in optB88-vdW and 0.16 (18%) in RPBE. On average rev-vdW-DF2 put the 7 from the gas 0.56 eV (77%) too low, the 5 splittings on the surface 0.29 eV (31%) too low and the 3 recombinations 0.28 eV (22%) too high. In rev-vdW-DF2, 29 differences between them of over 0.2 eV (0.87 on average) were 58% off, and 86% had the right sign. So rev-vdW-DF2 missed our pass mark (0.2 eV and 25%, with differences under 50% off and 85% right in sign). RPBE met it. Trends between faces are barely tested. No measured case had a halogen, a precursor or a large ligand, or was on Mo or a silicide.", "Against 9 binding energies of H, O and small molecules on Ru, Rh and Ir, derived from measurements, the mean absolute error was 0.33 eV (29% of the mean size) in rev-vdW-DF2, 0.49 (43%) in r²SCAN+rVV10, 0.33 (29%) in optB88-vdW and 0.29 (25%) in RPBE. In rev-vdW-DF2, all of them were too strong. RPBE's error is mostly that of NH₃ and two alkanes, which it binds too weakly or not at all. In rev-vdW-DF2, 7 differences between them of over 0.2 eV (0.61 on average) were 25% off, and 100% had the right sign. So rev-vdW-DF2 missed our pass mark (0.2 eV and 25%, with differences under 50% off and 85% right in sign). Trends between faces are barely tested. No measured case had a halogen, a precursor or a large ligand, or was on Mo or a compound."], "this_network": {"fragments": 88, "steps": {"with a saddle": 111, "with no saddle on their lowest proposed path": 2, "with an estimated top": 4}, "layers": 14}, "how_steps_are_given": "Each functional's list is the reaction energy and the barrier (electronic, in eV), and log10 of the rate constant per second at 200, 300 and 400 °C. All are for the bare face, and count from reactants that lie apart, so crowding changes them. A rate is the constant times each reactant's coverage, and a landing's is for one site at its dose's pressure. The bonds and the prefactor are rev-vdW-DF2's, and the prefactor goes with the electronic barrier at 300 °C. The lists of fastest steps rank only scissions, chosen transfers and desorption, and not additions or most other reverse steps, which may be faster.", "cycle": {"simulation": "rev-vdW-DF2's at 400 °C", "outcome": "unlimited growth, off the film's composition, with solid C favoured; the co-reactant by itself, from the clean face, goes on depositing its own metal", "its last cycle's balance for each Ru atom, to two figures, without traces but with side reactions, which an endless supply of gas can make huge": "6.4e+06 Al(CH3CH(CH2)CH3)3(g) + Ru(chd)(CO)3(g) → 0.1 Ru4Al13(s) + 0.57 RuAl6(s) + 6.4e+06 Al(s) + 0.29 chd(g) + 0.71 C6H6(g) + 8000 CH3CH(CH3)CH3(g) + 1.9e+07 CH3C(CH2)CH3(g) + 0.1 CH3OH(g) + 2.7 CO(g) + 9.7e+06 H2(g) + 0.19 CH4(g) + 0.2 H2O(g)", "route": "One closed route along that cycle's net flows, for one unit of RuAl6. Others run beside it, so its net reaction needn't be the balance.", "net": {"reaction": "6 Al(CH3CH(CH2)CH3)3(g) + Ru(chd)(CO)3(g) → RuAl6(s) + C6H6(g) + 9 CH3CH(CH3)CH3(g) + 9 CH3C(CH2)CH3(g) + 3 CO(g) + H2(g)", "electronic energy, and free energy at 200, 300 and 400 °C with each gas at 1 bar, in eV": {"rev-vdW-DF2": [0.25, -11.84, -14.16, -16.46], "r²SCAN+rVV10": [0.59, -11.5, -13.82, -16.12], "optB88-vdW": [1.19, -10.89, -13.22, -15.51], "RPBE": [-3.56, -15.65, -17.98, -20.27]}, "agreement": "The functionals agree on the sign at 300 °C, where they differ by up to 4.76 eV, or 32% of its mean size.", "by_other_methods": {"about": "Enthalpy at 298 K, partly from measurement. The gases and the solid's free atoms are in each method, in Gaussians, with rev-vdW-DF2's vibrations. The atoms condense by their elements' measured enthalpies of sublimation (CRC Handbook, 2000), and a compound forms from its elements in rev-vdW-DF2. It has no spin–orbit coupling, whose lowering of a heavy atom would put deposition further downhill. No rate or simulation uses it. Against the tabulated enthalpies of 12 reductions of gaseous halides and oxides by H₂, the mean absolute error was 0.46 eV (20% of the mean size) in ωB97M-V, 0.55 (23%) in ωB97M(2) and 0.35 (15%) in CCSD(T). So ωB97M-V missed our pass mark (0.5 eV and 15%). On the 26 reactions by which the slabs' methods were checked, the mean absolute error was 0.72 eV (21% of the mean size) in ωB97M-V, 0.85 (25%) in ωB97M(2) and 0.32 (9.4%) in CCSD(T). On the 3 that burn ligands, the mean absolute error was 1.68 eV (2.7% of the mean size) in ωB97M-V, 1.68 (2.7%) in ωB97M(2) and 0.32 (2.1%) in CCSD(T) (on the 1 that gave a value). No scored case had Rh or Ir.", "enthalpy_at_25_°C_eV": {"CCSD(T)": -0.5, "ωB97M-V": -0.06, "ωB97M(2)": 0.49}}}, "doses": [{"dose": "Ru(chd)(CO)3", "sum": "Ru(chd)(CO)3(g) → Ru(CO)2* + C6H6(g) + CO(g) + H2(g)", "steps": [{"step": "Ru(chd)(CO)3(g) → Ru(chd)(CO)3*", "rev-vdW-DF2": [-1.51, 0.0, 3.7, 3.7, 3.6], "r²SCAN+rVV10": [-1.51, 0.0, 3.7, 3.7, 3.6], "optB88-vdW": [-1.68, 0.0, 3.7, 3.7, 3.6], "RPBE": [0.05, 0.05, -3.4, -3.2, -3.1]}, {"step": "Ru(chd)(CO)3* → Ru(cyclo[CH2CHCHCHCHCH])(CO)3* + H*", "rev-vdW-DF2": [-0.2, 0.97, 5.1, 6.7, 7.8], "r²SCAN+rVV10": [0.09, 1.05, 4.3, 6.0, 7.2], "optB88-vdW": [-0.24, 0.98, 5.0, 6.6, 7.7], "RPBE": [-0.09, 0.93, 5.5, 7.0, 8.1], "bonds_at_the_saddle": "C–H 1.65 Å", "log10_prefactor": 15.2}, {"step": "Ru(cyclo[CH2CHCHCHCHCH])(CO)3* → Ru(CO)3* + cyclo[CH2CHCHCHCHCH]*", "rev-vdW-DF2": [-1.98, 0.07, 12.1, 12.3, 12.4], "r²SCAN+rVV10": [-1.94, 0.07, 12.1, 12.3, 12.4], "optB88-vdW": [-1.98, 0.06, 12.2, 12.3, 12.4], "RPBE": [-2.31, 0.02, 12.6, 12.7, 12.7], "bonds_at_the_saddle": "Ru–C 2.73 Å", "log10_prefactor": 12.9}, {"step": "cyclo[CH2CHCHCHCHCH]* → C6H6* + H*", "rev-vdW-DF2": [-0.07, 0.96, 4.8, 6.6, 7.8], "r²SCAN+rVV10": [-0.02, 0.88, 5.7, 7.2, 8.3], "optB88-vdW": [-0.11, 0.94, 5.0, 6.7, 7.8], "RPBE": [-0.12, 0.84, 6.1, 7.6, 8.6], "bonds_at_the_saddle": "C–H 1.70 Å", "log10_prefactor": 15.0}, {"step": "C6H6* → C6H6(g)", "rev-vdW-DF2": [1.11, 1.11, 5.1, 7.1, 8.5], "r²SCAN+rVV10": [1.0, 1.0, 6.4, 8.2, 9.4], "optB88-vdW": [1.15, 1.15, 4.8, 6.8, 8.3], "RPBE": [0.08, 0.08, 13.0, 13.1, 13.1], "log10_prefactor": 16.9}, {"step": "Ru(CO)3* → Ru(CO)2* + CO*", "rev-vdW-DF2": [0.96, 1.55, -3.7, -0.9, 1.1], "r²SCAN+rVV10": [1.18, 1.76, -6.0, -2.8, -0.6], "optB88-vdW": [0.87, 1.52, -3.4, -0.7, 1.2], "RPBE": [0.83, 1.77, -6.1, -2.9, -0.6], "bonds_at_the_saddle": "Ru–C 3.48 Å", "log10_prefactor": 12.7}, {"step": "CO* → CO(g)", "rev-vdW-DF2": [0.86, 0.86, 6.8, 8.2, 9.2], "r²SCAN+rVV10": [0.86, 0.86, 6.7, 8.2, 9.1], "optB88-vdW": [0.88, 0.88, 6.6, 8.0, 9.0], "RPBE": [0.59, 0.59, 9.6, 10.5, 11.1], "log10_prefactor": 15.7}, {"step": "2 H* → H2*", "rev-vdW-DF2": [0.34, 1.19, 0.7, 2.8, 4.3], "r²SCAN+rVV10": [0.15, 1.0, 2.8, 4.5, 5.8], "optB88-vdW": [0.44, 1.35, -1.0, 1.4, 3.2], "RPBE": [0.33, 1.31, -0.6, 1.8, 3.5], "bonds_at_the_saddle": "H–H 1.11 Å", "log10_prefactor": 13.3}, {"step": "H2* → H2(g)", "rev-vdW-DF2": [0.05, 0.05, 11.7, 11.7, 11.6], "r²SCAN+rVV10": [0.04, 0.04, 11.8, 11.7, 11.6], "optB88-vdW": [0.06, 0.06, 11.6, 11.6, 11.5], "RPBE": [-0.01, 0.0, 12.3, 12.1, 12.0], "log10_prefactor": 12.1}]}, {"dose": "Al(CH3CH(CH2)CH3)3", "sum": "6 Al(CH3CH(CH2)CH3)3(g) + Ru(CO)2* → RuAl6(s) + 9 CH3CH(CH3)CH3(g) + 9 CH3C(CH2)CH3(g) + 2 CO(g)", "steps": [{"step": "Al(CH3CH(CH2)CH3)3(g) → Al(CH3CH(CH2)CH3)3*", "times": "6", "rev-vdW-DF2": [-1.69, 0.0, 4.8, 4.7, 4.7], "r²SCAN+rVV10": [-1.83, 0.0, 4.8, 4.7, 4.7], "optB88-vdW": [-1.78, 0.0, 4.8, 4.7, 4.7], "RPBE": [0.21, 0.21, -4.2, -3.7, -3.3]}, {"step": "Al(CH3CH(CH2)CH3)3* → Al(CH3CH(CH2)CH3)2* + CH3CH(CH2)CH3*", "times": "6", "rev-vdW-DF2": [0.1, 0.71, 5.9, 7.3, 8.2], "r²SCAN+rVV10": [0.26, 1.01, 2.8, 4.7, 6.0], "optB88-vdW": [0.06, 0.62, 6.9, 8.1, 8.9], "RPBE": [-0.19, 0.34, 9.9, 10.5, 11.0], "bonds_at_the_saddle": "Al–C 3.27 Å", "log10_prefactor": 13.5}, {"step": "Al(CH3CH(CH2)CH3)2* → Al(CH3CH(CH2)CH3)* + CH3CH(CH2)CH3*", "times": "6", "rev-vdW-DF2": [0.31, 0.6, 6.8, 7.9, 8.7], "r²SCAN+rVV10": [0.58, 0.89, 3.7, 5.4, 6.5], "optB88-vdW": [0.34, 0.56, 7.3, 8.3, 9.0], "RPBE": [0.12, 0.57, 7.2, 8.2, 8.9], "bonds_at_the_saddle": "Al–C 3.29 Å", "log10_prefactor": 13.2}, {"step": "Al(CH3CH(CH2)CH3)* → Al* + CH3CH(CH2)CH3*", "times": "6", "rev-vdW-DF2": [-0.26, 0.13, 11.2, 11.4, 11.6], "r²SCAN+rVV10": [-0.08, 0.36, 8.8, 9.4, 9.8], "optB88-vdW": [-0.33, 0.05, 12.0, 12.1, 12.1], "RPBE": [-0.33, 0.23, 10.1, 10.5, 10.8], "bonds_at_the_saddle": "Al–C 3.20 Å", "log10_prefactor": 12.6}, {"step": "CH3CH(CH2)CH3* → CH3C(CH2)CH3* + H*", "times": "9", "rev-vdW-DF2": [0.45, 0.93, 4.1, 5.7, 6.8], "r²SCAN+rVV10": [0.73, 1.0, 3.4, 5.1, 6.3], "optB88-vdW": [0.37, 0.91, 4.3, 5.8, 6.9], "RPBE": [0.59, 0.98, 3.5, 5.2, 6.4], "bonds_at_the_saddle": "C–H 2.07 Å", "log10_prefactor": 13.8}, {"step": "CH3CH(CH2)CH3* + H* → CH3CH(CH3)CH3*", "times": "9", "rev-vdW-DF2": [-0.11, 1.35, -1.5, 1.0, 2.7], "r²SCAN+rVV10": [-0.34, 1.16, 0.5, 2.6, 4.2], "optB88-vdW": [-0.03, 1.51, -3.3, -0.5, 1.5], "RPBE": [-0.25, 1.49, -3.0, -0.3, 1.7], "bonds_at_the_saddle": "C–H 1.53 Å", "log10_prefactor": 12.8}, {"step": "CH3CH(CH3)CH3* → CH3CH(CH3)CH3(g)", "times": "9", "rev-vdW-DF2": [0.37, 0.37, 11.6, 12.1, 12.4], "r²SCAN+rVV10": [0.38, 0.38, 11.5, 12.0, 12.3], "optB88-vdW": [0.44, 0.44, 10.7, 11.4, 11.8], "RPBE": [-0.13, 0.0, 13.0, 13.1, 13.1], "log10_prefactor": 15.3}, {"step": "CH3C(CH2)CH3* → CH3C(CH2)CH3(g)", "times": "9", "rev-vdW-DF2": [0.82, 0.82, 8.7, 10.2, 11.2], "r²SCAN+rVV10": [0.66, 0.66, 10.5, 11.6, 12.4], "optB88-vdW": [0.92, 0.92, 7.6, 9.3, 10.5], "RPBE": [0.01, 0.01, 13.0, 13.1, 13.1], "log10_prefactor": 17.4}, {"step": "Ru(CO)2* → Ru(CO)* + CO*", "rev-vdW-DF2": [1.45, 2.0, -8.7, -5.1, -2.5], "r²SCAN+rVV10": [1.65, 2.22, -11.1, -7.0, -4.2], "optB88-vdW": [1.36, 1.98, -8.6, -5.0, -2.4], "RPBE": [1.35, 2.21, -11.0, -7.0, -4.1], "bonds_at_the_saddle": "Ru–C 3.40 Å", "log10_prefactor": 12.5}, {"step": "Ru(CO)* → Ru* + CO*", "rev-vdW-DF2": [1.42, 1.91, -8.1, -4.6, -2.2], "r²SCAN+rVV10": [1.49, 1.99, -9.0, -5.4, -2.8], "optB88-vdW": [1.35, 1.91, -8.1, -4.6, -2.2], "RPBE": [1.37, 2.17, -10.9, -7.0, -4.2], "bonds_at_the_saddle": "Ru–C 3.42 Å", "log10_prefactor": 12.2}, {"step": "CO* → CO(g)", "times": "2", "values": "as above"}, {"step": "Ru* → Ru(s)", "reaction_energy_eV": {"rev-vdW-DF2": -1.54, "r²SCAN+rVV10": -1.83, "optB88-vdW": -1.37, "RPBE": -1.11}}, {"step": "1/6 Ru(s) + Al* → 1/6 RuAl6(s)", "times": "6", "reaction_energy_eV": {"rev-vdW-DF2": -1.14, "r²SCAN+rVV10": -1.45, "optB88-vdW": -1.07, "RPBE": -1.1}}]}]}, "competing_reactions": {"fastest_steps_of_each_reactant_and_ligand": {"Ru(chd)(CO)3*": [{"step": "Ru(chd)(CO)3* → Ru(chd)(CO)2* + CO*", "note": "Its top is the highest of several saddles.", "rev-vdW-DF2": [-1.05, 0.59, 5.8, 6.8, 7.6], "r²SCAN+rVV10": [-1.01, 0.61, 5.6, 6.6, 7.4], "optB88-vdW": [-0.98, 0.63, 5.4, 6.5, 7.3], "RPBE": [-1.18, 0.87, 2.8, 4.4, 5.5], "bonds_at_the_saddle": "Ru–C 2.83 Å", "log10_prefactor": 12.0}, {"step": "Ru(chd)(CO)3* → Ru(cyclo[CH2CHCHCHCHCH])(CO)3* + H*", "values": "as above"}, {"step": "Ru(chd)(CO)3* → Ru(chd)(CO)3(g)", "rev-vdW-DF2": [1.51, 1.51, 3.4, 6.2, 8.1], "r²SCAN+rVV10": [1.51, 1.51, 3.4, 6.2, 8.1], "optB88-vdW": [1.68, 1.68, 1.6, 4.7, 6.8], "RPBE": [-0.05, 0.0, 13.0, 13.1, 13.1], "log10_prefactor": 19.5}], "Al(CH3CH(CH2)CH3)3*": [{"step": "Al(CH3CH(CH2)CH3)3* → Al(CH3CH(CH2)CH3)2* + CH3CH(CH2)CH3*", "values": "as above"}, {"step": "Al(CH3CH(CH2)CH3)3* → Al(CH3CH(CH2)CH3)3(g)", "rev-vdW-DF2": [1.69, 1.69, 1.8, 4.8, 6.9], "r²SCAN+rVV10": [1.83, 1.83, 0.3, 3.6, 5.9], "optB88-vdW": [1.78, 1.78, 0.9, 4.1, 6.3], "RPBE": [-0.21, 0.0, 13.0, 13.1, 13.1], "log10_prefactor": 19.7}], "chd*": [{"step": "chd* → cyclo[CH2CHCHCHCHCH]* + H*", "rev-vdW-DF2": [0.14, 1.09, 3.0, 4.9, 6.2], "r²SCAN+rVV10": [0.38, 1.2, 1.8, 3.9, 5.4], "optB88-vdW": [0.06, 1.07, 3.3, 5.1, 6.4], "RPBE": [0.17, 1.1, 2.9, 4.8, 6.1], "bonds_at_the_saddle": "C–H 1.85 Å", "log10_prefactor": 14.5}, {"step": "chd* → chd(g)", "rev-vdW-DF2": [1.75, 1.75, -0.1, 3.1, 5.3], "r²SCAN+rVV10": [1.69, 1.69, 0.6, 3.7, 5.8], "optB88-vdW": [1.82, 1.82, -0.8, 2.5, 4.8], "RPBE": [0.72, 0.72, 10.9, 12.2, 13.0], "log10_prefactor": 18.5}], "CO*": [{"step": "CO* → CO(g)", "values": "as above"}, {"step": "CO* → C* + O*", "rev-vdW-DF2": [-0.47, 0.68, 4.5, 5.7, 6.5], "r²SCAN+rVV10": [-0.29, 0.87, 2.5, 4.0, 5.1], "optB88-vdW": [-0.59, 0.61, 5.3, 6.3, 7.0], "RPBE": [-0.27, 1.0, 1.1, 2.9, 4.1], "bonds_at_the_saddle": "C–O 2.13 Å", "log10_prefactor": 11.7}], "CH3CH(CH2)CH3*": [{"step": "CH3CH(CH2)CH3* → CH3C(CH2)CH3* + H*", "values": "as above"}]}, "the_precursor_alone": {"about": "One dose and purge of the precursor on the clean face at 400 °C, in rev-vdW-DF2's simulation.", "gases_given_off_less_taken_up_per_nm2": {"Ru(chd)(CO)3(g)": -3.6, "CO(g)": 3.3, "C6H6(g)": 3.0, "H2(g)": 2.4, "chd(g)": 0.58, "CH3(g)": 0.29, "CH4(g)": 0.043}, "left_on_each_nm2": {"Ru(CO)2*": 3.5, "O*": 0.37, "Ru(CO)*": 0.069}, "one_of_its_routes": "Ru(chd)(CO)3(g) → Ru(CO)2* + C6H6(g) + CO(g) + H2(g)", "steps": [{"step": "Ru(chd)(CO)3(g) → Ru(chd)(CO)3*", "values": "as above"}, {"step": "Ru(chd)(CO)3* → Ru(cyclo[CH2CHCHCHCHCH])(CO)3* + H*", "values": "as above"}, {"step": "Ru(cyclo[CH2CHCHCHCHCH])(CO)3* → Ru(CO)3* + cyclo[CH2CHCHCHCHCH]*", "values": "as above"}, {"step": "cyclo[CH2CHCHCHCHCH]* → C6H6* + H*", "values": "as above"}, {"step": "C6H6* → C6H6(g)", "values": "as above"}, {"step": "Ru(CO)3* → Ru(CO)2* + CO*", "values": "as above"}, {"step": "CO* → CO(g)", "values": "as above"}, {"step": "2 H* → H2*", "values": "as above"}, {"step": "H2* → H2(g)", "values": "as above"}]}, "by_thermodynamics": {"about": "Each reactant's most favourable overall reaction by itself or with the film, whatever its rate, among the calculated solids and this network's gases, by rev-vdW-DF2's free energy at 300 °C.", "Ru(chd)(CO)3": {"reaction": "2 RuAl(s) + Ru(chd)(CO)3(g) → Al2O3(s) + 3 Ru(s) + 7 C(s) + 2 CH4(g)", "electronic energy, and free energy at 200, 300 and 400 °C with each gas at 1 bar, in eV": {"rev-vdW-DF2": [-11.37, -11.2, -11.16, -11.09], "r²SCAN+rVV10": [-12.07, -11.9, -11.85, -11.79], "optB88-vdW": [-11.87, -11.71, -11.66, -11.59], "RPBE": [-8.23, -8.06, -8.02, -7.95]}, "agreement": "The functionals agree on the sign at 300 °C, where they differ by up to 3.83 eV, or 36% of its mean size."}, "Al(CH3CH(CH2)CH3)3": {"reaction": "2 RuAl(s) + Al(CH3CH(CH2)CH3)3(g) → Ru2Al3(s) + 21/4 C(s) + 27/4 CH4(g)", "electronic energy, and free energy at 200, 300 and 400 °C with each gas at 1 bar, in eV": {"rev-vdW-DF2": [-3.47, -7.3, -8.0, -8.69], "r²SCAN+rVV10": [-3.66, -7.48, -8.19, -8.87], "optB88-vdW": [-3.37, -7.19, -7.9, -8.58], "RPBE": [-3.77, -7.59, -8.3, -8.98]}, "agreement": "The functionals agree on the sign at 300 °C, where they differ by up to 0.40 eV, or 5% of its mean size."}}, "decomposition_in_the_gas": {"method": "Single points in Gaussian bases in our DFT code, on PBE0-D3(BJ) structures, for the single steps that a search with the learned potential OrbMol-v2 found likeliest. Saddles have transition-state theory's rates, and bonds that break without one a ceiling, from rejoining at every collision. The rates are for 10 Pa of the vapour in 100 Pa of N2, and are forward ones alone, so less is lost where the products rejoin. Surfaces, chains and routes of several steps aren't counted, and can be far faster. Against 5 measured rates of silanes' and aluminium alkyls' eliminations at high pressure, the rates were off by a mean factor of 18.1 in ωB97M-V, 19.8 in PBE0-D3(BJ) and 86.0 in r²SCAN-D4. As free-energy barriers, in ωB97M-V, 8 differences between them of over 0.2 eV (0.68 on average) were 29% off, and 100% had the right sign. So ωB97M-V missed our pass mark (tenfold, with differences under 50% off and 85% right in sign). No transition metal's rate was checked, nor the slowing at low pressure. These rates aren't in the simulation.", "Ru(chd)(CO)3": {"fastest_at_400_°C": "Ru(chd)(CO)3 → Ru(chd)(CO)2 + CO", "doubts": ["A cyclic diene can pass its hydrogens to the metal and on to another ligand, or lose them as H2, in several steps, which the total lacks."], "log10 of a ceiling on the calculated channels' forward rate per second at 200, 300 and 400 °C": {"ωB97M-V": [0.9, 4.0, 5.7], "PBE0-D3(BJ)": [-1.1, 2.3, 4.6], "r²SCAN-D4": [-1.6, 1.9, 4.3], "ωB97M(2)": [-0.6, 2.7, 4.9], "CCSD(T)": [0.6, 3.7, 5.6]}}, "Al(CH3CH(CH2)CH3)3": {"fastest_at_400_°C": "Al(CH3CH(CH2)CH3)3 → AlH(CH3CH(CH2)CH3)2 + CH3C(CH2)CH3", "doubts": ["Some of these results are doubtful; see the notes after them."], "log10 of the calculated channels' forward rate per second at 200, 300 and 400 °C": {"ωB97M-V": [1.4, 3.6, 5.1], "PBE0-D3(BJ)": [2.2, 4.3, 5.7], "r²SCAN-D4": [3.6, 5.4, 6.4], "ωB97M(2)": [1.1, 3.3, 4.9], "CCSD(T)": [1.1, 3.3, 4.9]}, "notes_on_the_results": {"doubts": ["This molecule is one of the check's. At 140 °C and high pressure, ωB97M-V's rate for single molecules is 280 times too fast."]}}}}, "simulated_growth": {"about": "Simulated every 25 °C. Growth is the metal's atoms a nm² in the last cycle, and counts from 0.15. It's unlimited, as in chemical vapour deposition, if it's over 30 or if a dose of the precursor by itself still deposits over a quarter as much after 200 to 1,900 s of it, on the shared steps, which lack any traps or routes that this cycle's add. That deposit may then still be changing, by tenfold or more. What one reactant deposits otherwise is named at about that share, and etching is a net loss of the metal. Such rates assume an endless supply of gas. Self-limited growth needn't be saturated, since the cycle may clear the residues that stop a reactant by itself. A window is where growth is self-limited, the metal's share of the deposit is within 9 at.% of the film's, the precursor doesn't go on depositing with its residues, and no foreign solid is named. One is named only if it's favoured at the end of every dose (in unlimited growth, of the precursor's), among the elements and the incomplete set of compounds, nearly all binary, that were calculated. The face also has to hold over one atom a nm² of each of its foreign elements, even if only in whole ligands, so a solid may be favoured within a window too. Of several, the one that gains most for each of its atoms is named, though another may be more stable. All four functionals put every checked deposition from a halide, a carbonyl or RuO4 too far uphill, by about half of its enthalpy's mean size, so a lack of growth, or etching, may be false even where they agree.", "doubt": "Any metal from the precursor by itself grows at this compound face's rates, though it would soon cover the face, so such growth may be false. The precursor's carbon has no sink in the model's main runs, so any that stays shuts the face, and limits the growth by assumption. A lack of deposition by the precursor alone, or a window's upper end, is therefore no sign that it's stable. In the other limit, if its carbon can also become graphite with no barrier, which may be too easy, the precursor alone first goes on depositing at 425 °C in rev-vdW-DF2. Only bare C atoms and chains become graphite, so any other fragments can jam the face, and delay that by over 100 K.", "rev-vdW-DF2": {"°C": [100, 200, 250, 300, 350, 400], "Ru in a cycle": [0, 0, 0, 0, 0, 0.0087, 0.17], "Al in a cycle": [1100000], "Ru from the precursor alone, with no sink for its carbon": [0, 0, 0, 0, 0, 0, 0.054], "Ru from the precursor alone, if its residues can form solids, and its carbon graphite, with no barrier": [0, 0, 0, 0, 0, 0, 0.054], "atoms from Al(CH3CH(CH2)CH3)3 alone, in one dose after a long exposure of the clean face": [26, 740, 12000, 110000, 710000, 3500000, 6800000], "C left in broken ligands by its first dose": [0]}, "r²SCAN+rVV10": {"°C": [100, 200, 250, 300, 350, 400], "Ru in a cycle": [0, 0, 0, 0, 0, 0, 0.0051], "Ru from the precursor alone, with no sink for its carbon": [0, 0, 0, 0, 0, 0, 0], "Ru from the precursor alone, if its residues can form solids, and its carbon graphite, with no barrier": [0, 0, 0, 0, 0, 0, 0], "atoms from Al(CH3CH(CH2)CH3)3 alone, in one dose after a long exposure of the clean face": [2.9, 95, 2000, 23000, 180000, 690000, 1400000], "C left in broken ligands by its first dose": [0, 0]}, "optB88-vdW": {"°C": [100, 200, 250, 300, 350, 400], "Ru in a cycle": [0, 0, 0, 0, 0, 0.011], "Al in a cycle": [750000], "Ru from the precursor alone, with no sink for its carbon": [0, 0, 0, 0, 0, 0, 0.065], "Ru from the precursor alone, if its residues can form solids, and its carbon graphite, with no barrier": [0, 0, 0, 0, 0, 0, 0.065], "atoms from Al(CH3CH(CH2)CH3)3 alone, in one dose after a long exposure of the clean face": [11, 340, 5900, 59000, 410000, 2100000, 7200000], "still_changing_in_the_last_cycle": "125 and 175 to 225 °C", "C left in broken ligands by its first dose": [0]}, "RPBE": {"outcomes": {"50 to 650 °C": "no growth of RuAl"}, "°C": [100, 200, 250, 300, 350, 400], "Ru in a cycle": [0, 0, 0, 0, 0, 0, 0], "Al in a cycle": [0, 0, 0, 0, 0, 0, 0], "Ru from the precursor alone, with no sink for its carbon": [0, 0, 0, 0, 0, 0, 0], "Ru from the precursor alone, if its residues can form solids, and its carbon graphite, with no barrier": [0, 0, 0, 0, 0, 0, 0], "C left in broken ligands by its first dose": [0, 0, 0, 0, 0, 0, 0], "at_400_°C_where_the_cycles_give_no_growth": {"left_on_each_nm2": {}, "most_limiting_step": "None was confirmed. Making Al(CH3CH(CH2)CH3)3* → Al(CH3CH(CH2)CH3)2* + CH3CH(CH2)CH3* ten times faster both ways raises the growth a few cycles later from 1.3e-05 to 3.1e-05, the most of 7 tried that pile up no residue, but that gain fades. Over the last 20 of 200 more cycles the mean growth is 6.2e-08 with that haste, and 6.8e-07 without. No other step was followed so long."}}, "rev-vdW-DF2, if every adsorbate crowds every other": {"50 to 75 °C": "no growth of RuAl, with solid C favoured", "100 to 200 °C": "no growth of RuAl, with solid C favoured; the co-reactant by itself, from the clean face, goes on depositing its own metal", "225 to 375 °C": "no growth of RuAl, with solid Al2O3 favoured; the co-reactant by itself, from the clean face, goes on depositing its own metal", "425 to 575 °C": "unlimited growth, off the film's composition, with solid Al2O3 favoured; the co-reactant by itself, from the clean face, goes on depositing its own metal", "600 to 650 °C": "unlimited growth, off the film's composition, with solid C favoured; the co-reactant by itself, from the clean face, goes on depositing its own metal"}}, "one_simulated_cycle": {"about": "Cycle 69 of rev-vdW-DF2's simulation at 400 °C, on each nm². Only the largest amounts are given.", "doses": [{"dose": "Ru(chd)(CO)3", "gases_given_off_less_taken_up": {"CO(g)": 0.28, "Ru(chd)(CO)3(g)": -0.17, "C6H6(g)": 0.12, "H2(g)": 0.12, "chd(g)": 0.051}, "left_after_its_purge": {"Al*": 8.5, "Ru(CO)2*": 2.8, "Ru(CO)*": 1.3}, "change_in_solids": {"Al(s)": -0.22, "RuAl6(s)": 0.036}}, {"dose": "Al(CH3CH(CH2)CH3)3", "gases_given_off_less_taken_up": {"CH3C(CH2)CH3(g)": 3300000, "H2(g)": 1700000, "Al(CH3CH(CH2)CH3)3(g)": -1100000, "CH3CH(CH3)CH3(g)": 1400, "CO(g)": 0.18, "H2O(g)": 0.035, "CH4(g)": 0.032}, "left_after_its_purge": {"Al*": 8.6, "Ru(CO)2*": 2.6, "Ru(CO)*": 1.3}, "change_in_solids": {"Al(s)": 1100000, "RuAl6(s)": 0.062}}]}, "simulated_window_up_to_400_°C": {"rev-vdW-DF2": "none", "r²SCAN+rVV10": "none", "optB88-vdW": "none", "RPBE": "none", "agreement": "No functional has one.", "rev-vdW-DF2, if every adsorbate crowds every other": "none"}}